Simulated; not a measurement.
{"formula": "Ce3(BO3)2Cl3", "space_group": "P6_3/m", "property": "Bader charges", "method": {"name": "r²SCAN+U (U = 1 eV on Ce), with Bader's analysis of the density", "program": "our DFT code", "known_error": "In our tests on over 100 crystals, our DFT code's and VASP's mean charges of an element differed by 0.01 e in the median, and by about 0.3 e at most, in perchlorates, where our DFT code's match a calculation with all the electrons."}, "notes": ["A Bader charge is not an oxidation state: in a salt it's usually smaller, and in an alloy it also counts how the atoms share the space.", "Our own script averages the atoms' charges, and gives any maximum of the density on a bond between two like atoms of a non-metal or metalloid to those atoms.", "The remaining notes are on the crystal's structure and ground state.", "In our tests on UO₂, CeO₂ and CeF₃, the gap in r²SCAN+U was about 1 to 3 eV too narrow (against the measured gaps in Chen and Kaltsoyannis, J. Phys. Chem. C 126, 11426, 2022; Lukens et al., Chemical Science, 2023; and Itoh et al., Journal of Luminescence, 2009).", "r²SCAN+U can choose the wrong magnetic order, or give one to a crystal that really has none."], "caution": "The crystal's structure or ground state is in some doubt; see the notes after the results.", "structure": {"cell": {"a": 9.243, "c": 5.812}, "sites": [["Ce", "6h", 0.0494, 0.3871, 0.25], ["B", "4f", "1/3", "2/3", 0.5142], ["O", "12i", 0.1707, 0.6314, 0.0007], ["Cl", "6h", 0.2411, 0.2045, 0.25]], "relaxed_in": "r²SCAN+U (U = 1 eV on Ce)", "starting_structure": "a measured one from the Crystallography Open Database"}, "values": {"mean_charges_e": {"Ce": 2.22, "B": 2.39, "O": -1.53, "Cl": -0.75}, "mean_basin_volumes_Å3": {"Ce": 17.8, "B": 1.5, "O": 13.3, "Cl": 26.3}}, "ground_state": {"method": "r²SCAN+U", "program": "our DFT code", "energy_above_hull_meV_per_atom": 8, "magnetic_order": "ferromagnetic", "kind_of_order_is_decided_in_this_method": false}, "notes_on_the_results": {"notes": ["The remaining notes are on the crystal's structure and ground state.", "The magnetic order is undecided, since the lowest states are too close to rank with confidence."]}, "run_times": {"this_property": ["Our DFT code, r²SCAN+U single point with Bader charges (28 atoms, 112 k-points, spin-polarised): 94 s on 16 vCPUs (AMD EPYC)."]}}